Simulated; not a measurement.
{"material": "Al₃Sc(111) on N-ended TaN(11−21) (ε-TaN structure)", "family": "metal films on ceramics with which they would react", "design": {"metal": "Al3Sc(111)", "substrate": "epsilon-TaN(11-21):N"}, "interface": "Al₃Sc(111) on N-ended TaN(11−21) (ε-TaN structure)", "metal_structure": "L1₂", "model": "A clean film on a clean face, at 0 K. It is strained to a common cell with at least six of its atoms to a layer, and never to a smaller one or a multiple of that, even where the two lattices match, so it usually meets the face at many different sites. The work of adhesion is the work to part them, or twice the metal's surface energy if that is less. The contact angle follows from it by the Young–Dupré equation.", "method": "r²SCAN+rVV10 with PAW at 450 eV, in the DFT code. The learned potential PET-MAD searched for the face's reconstruction and the film's placing, and DFT relaxed the lowest that it found, with the ceramic's lower half held and the film's outer layers rigid. There is no dipole correction. Each material's crystal and surface energy, and an insulator's band edges, were calculated once beforehand, and aren't among this design's timed runs.", "check_against_measurements": {"summary": "This method failed its check. On 45 pairs that would react, changes in the work of adhesion were 1.3 J/m² from those of liquid drops, mostly read at second hand, where 0.45 was allowed and predicting none gives 0.94. Under half of the large changes had the right sign. The drops' works were divided by 0.78, for temperature. A real drop lies on the products of its reaction, while this film lies on the unreacted crystal. The angle was not scored, and the height and any barrier are unchecked.", "properties": {}}, "warnings": ["This face's ending names its highest atoms, or an ionic crystal's highest cation, which needn't make up its whole outer plane.", "The film is perfectly ordered, and none of its elements is let gather at a face. Its contact angle is only formal."], "work_of_adhesion_J_per_m2": 2.47, "work_to_part_J_per_m2": 2.47, "work_to_part_before_sides_relax_J_per_m2": 3.99, "work_to_part_by_PET_MAD_J_per_m2": 2.2, "given_back_as_sides_relax_J_per_m2": {"film": 0.65, "ceramic": 0.86}, "contact_angle_degrees": 50, "metal_surface_energy_J_per_m2": 1.5, "ceramic_surface_energy_mean_of_both_faces_J_per_m2": 3.29, "first_layer_above_highest_ceramic_atom_angstrom": 0.78, "first_layer_to_nearest_ceramic_atom": {"Al–Ta": {"least_angstrom": 2.61, "mean_angstrom": 2.83, "film_atoms": 15, "film_atoms_near_the_least": 13, "near_means_within_angstrom": 0.35}, "Al–N": {"least_angstrom": 1.89, "mean_angstrom": 2.33, "film_atoms": 15, "film_atoms_near_the_least": 10, "near_means_within_angstrom": 0.35}, "Sc–Ta": {"least_angstrom": 2.9, "mean_angstrom": 3.0, "film_atoms": 5, "film_atoms_near_the_least": 5, "near_means_within_angstrom": 0.35}, "Sc–N": {"least_angstrom": 2.15, "mean_angstrom": 2.4, "film_atoms": 5, "film_atoms_near_the_least": 4, "near_means_within_angstrom": 0.35}}, "in_the_top_angstrom_of_a_cell_of_the_bare_face": "2 N and 1 Ta", "area_angstrom2": 140.0, "film_principal_strains": [0.0315, -0.0582], "angle_as_laid_between_film_shortest_in_plane_bond_and_face_shortest_repeat_degrees": 0.0, "k_mesh": [4, 1, 1], "crystals": ["TaN is indexed in P-62m, with a = 5.189 Å, c = 2.904 Å, as DFT relaxed it. It started from the Crystallography Open Database's entry 2106407, which PET-MAD relaxed first.", "Al₃Sc is indexed in Pm-3m, with a = 4.079 Å, as DFT relaxed it. It started from the Materials Project's entry mp-2121, which PET-MAD relaxed first."], "structure_relaxed_by_PET_MAD": {"cell_angstrom": [[5.946, 0.0, 0.0], [-2.564, 23.544, 0.0], [0.0, 0.0, 28.442]], "elements": ["Ta", "Ta", "Ta", "Ta", "N", "N", "N", "N", "N", "N", "N", "N", "N", "N", "N", "N", "Ta", "Ta", "Ta", "Ta", "Ta", "Ta", "Ta", "Ta", "Ta", "Ta", "Ta", "Ta", "N", "N", "N", "N", "N", "N", "N", "N", "N", "N", "N", "N", "Ta", "Ta", "Ta", "Ta", "Ta", "Ta", "Ta", "Ta", "Ta", "Ta", "Ta", "Ta", "N", "N", "N", "N", "N", "N", "N", "N", "N", "N", "N", "N", "Ta", "Ta", "Ta", "Ta", "Ta", "Ta", "Ta", "Ta", "Ta", "Ta", "Ta", "Ta", "N", "N", "N", "N", "N", "N", "N", "N", "N", "N", "N", "N", "Ta", "Ta", "Ta", "Ta", "Ta", "Ta", "Ta", "Ta", "Ta", "Ta", "Ta", "Ta", "N", "N", "N", "N", "N", "N", "N", "N", "N", "N", "N", "N", "Ta", "Ta", "Ta", "Ta", "Ta", "Ta", "Ta", "Ta", "Al", "Al", "Al", "Al", "Al", "Al", "Al", "Al", "Al", "Al", "Al", "Al", "Al", "Al", "Al", "Sc", "Sc", "Sc", "Sc", "Sc", "Al", "Al", "Al", "Al", "Al", "Al", "Al", "Al", "Al", "Al", "Al", "Al", "Al", "Al", "Al", "Sc", "Sc", "Sc", "Sc", "Sc", "Al", "Al", "Al", "Al", "Al", "Al", "Al", "Al", "Al", "Al", "Al", "Al", "Al", "Al", "Al", "Sc", "Sc", "Sc", "Sc", "Sc", "Al", "Al", "Al", "Al", "Al", "Al", "Al", "Al", "Al", "Al", "Al", "Al", "Al", "Al", "Al", "Sc", "Sc", "Sc", "Sc", "Sc"], "positions_angstrom": [[1.699, 19.096, 13.628], [5.297, 1.418, 13.588], [-0.025, 7.418, 13.625], [0.639, 13.019, 13.757], [-1.087, 21.762, 13.792], [1.992, 4.385, 13.82], [2.928, 10.016, 13.773], [3.741, 15.97, 13.675], [2.293, 20.779, 14.73], [4.241, 3.026, 14.048], [0.597, 9.175, 14.895], [0.26, 15.029, 14.09], [1.287, 23.537, 13.386], [4.518, 5.914, 13.31], [-0.699, 11.446, 13.262], [0.269, 17.612, 13.286], [2.772, 21.92, 13.083], [-0.01, 4.344, 13.164], [0.924, 10.105, 13.001], [1.754, 16.066, 13.097], [-1.744, 17.921, 13.065], [1.803, 0.247, 13.178], [2.498, 6.236, 13.079], [3.28, 12.05, 13.089], [-0.288, 20.866, 12.174], [3.043, 3.289, 12.3], [3.929, 9.138, 12.182], [-1.141, 14.947, 12.24], [2.453, 17.73, 11.805], [5.971, 0.08, 11.811], [0.745, 5.981, 11.827], [1.563, 11.862, 11.828], [1.484, 21.58, 11.37], [4.828, 3.89, 11.376], [-0.257, 9.779, 11.276], [0.597, 15.652, 11.342], [-1.18, 19.2, 11.394], [2.301, 1.59, 11.45], [3.075, 7.477, 11.38], [3.887, 13.311, 11.422], [2.718, 19.779, 11.129], [0.214, 2.116, 11.132], [1.009, 8.004, 11.096], [1.842, 13.883, 11.145], [0.422, 17.792, 11.137], [3.883, 0.153, 11.169], [4.66, 6.033, 11.148], [-0.462, 11.898, 11.144], [-1.687, 22.546, 10.263], [1.681, 4.914, 10.255], [2.532, 10.793, 10.251], [3.388, 16.67, 10.24], [1.075, 19.345, 9.768], [4.484, 1.687, 9.768], [-0.616, 7.573, 9.768], [0.229, 13.459, 9.768], [0.06, 23.211, 9.424], [3.47, 5.553, 9.424], [4.315, 11.439, 9.424], [-0.786, 17.325, 9.424], [3.339, 20.9, 9.424], [0.802, 3.241, 9.424], [1.648, 9.128, 9.424], [2.493, 15.014, 9.424], [-1.009, 19.463, 9.216], [2.4, 1.805, 9.216], [3.246, 7.691, 9.216], [4.092, 13.577, 9.216], [1.255, 21.425, 9.216], [4.664, 3.767, 9.216], [-0.436, 9.653, 9.216], [0.409, 15.539, 9.216], [1.958, 18.327, 8.24], [5.368, 0.669, 8.24], [0.267, 6.555, 8.24], [1.113, 12.441, 8.24], [-0.317, 20.955, 7.776], [3.093, 3.297, 7.776], [3.938, 9.183, 7.776], [-1.163, 15.069, 7.776], [3.746, 18.969, 7.514], [1.209, 1.311, 7.514], [2.055, 7.197, 7.514], [2.9, 13.083, 7.514], [1.914, 22.532, 7.514], [5.324, 4.874, 7.514], [0.223, 10.76, 7.514], [1.069, 16.646, 7.514], [3.528, 21.11, 7.27], [0.992, 3.452, 7.27], [1.837, 9.338, 7.27], [2.683, 15.224, 7.27], [-0.174, 23.051, 7.268], [3.236, 5.393, 7.268], [4.081, 11.279, 7.268], [-1.02, 17.165, 7.268], [0.608, 19.886, 6.273], [4.017, 2.227, 6.273], [4.863, 8.114, 6.273], [-0.238, 14.0, 6.273], [-1.806, 22.667, 5.946], [1.604, 5.009, 5.946], [2.45, 10.895, 5.946], [3.295, 16.781, 5.946], [2.367, 20.605, 5.5], [-0.17, 2.947, 5.5], [0.676, 8.833, 5.5], [1.521, 14.719, 5.5], [-0.358, 18.244, 5.503], [3.052, 0.586, 5.503], [3.898, 6.472, 5.503], [-1.203, 12.358, 5.503], [3.473, 18.795, 5.502], [0.936, 1.137, 5.502], [1.782, 7.023, 5.502], [2.627, 12.909, 5.502], [2.123, 22.779, 5.502], [-0.413, 5.121, 5.502], [0.432, 11.007, 5.502], [1.278, 16.893, 5.502], [4.289, 5.95, 15.334], [4.034, 24.344, 15.883], [4.469, 15.131, 15.212], [1.568, 10.742, 15.645], [1.168, 19.914, 16.088], [5.155, 3.413, 15.754], [-0.41, 22.225, 15.683], [5.588, 12.798, 16.206], [2.468, 8.204, 15.085], [2.795, 17.448, 15.637], [1.715, 2.812, 14.79], [2.565, 22.166, 16.019], [2.944, 12.928, 15.737], [5.808, 7.952, 16.176], [0.009, 17.599, 15.364], [1.33, 5.483, 15.788], [1.06, 24.544, 15.828], [1.234, 15.088, 16.004], [4.615, 10.354, 15.146], [4.216, 19.914, 15.332], [1.146, 7.263, 18.254], [3.939, 2.645, 18.172], [1.273, 16.798, 18.187], [4.121, 11.964, 18.192], [4.19, 21.466, 18.078], [2.549, 4.948, 18.282], [2.733, 23.829, 18.252], [2.758, 14.358, 18.243], [5.55, 9.676, 18.216], [-0.327, 19.101, 18.193], [5.49, 4.985, 18.145], [-0.237, 23.832, 18.22], [-0.239, 14.378, 18.299], [2.63, 9.662, 17.956], [2.785, 19.111, 18.134], [4.017, 7.313, 18.168], [0.972, 2.646, 18.121], [4.263, 16.701, 18.009], [1.211, 12.002, 18.276], [1.174, 21.479, 18.324], [1.02, 4.212, 20.586], [1.348, 23.047, 20.586], [1.184, 13.629, 20.586], [4.075, 8.92, 20.586], [4.239, 18.338, 20.586], [5.521, 6.566, 20.586], [-0.098, 25.401, 20.586], [-0.262, 15.984, 20.586], [2.63, 11.275, 20.586], [2.793, 20.692, 20.586], [2.548, 6.566, 20.586], [2.875, 25.401, 20.586], [2.712, 15.984, 20.586], [5.603, 11.275, 20.586], [-0.18, 20.692, 20.586], [3.994, 4.212, 20.586], [4.321, 23.047, 20.586], [4.157, 13.629, 20.586], [1.102, 8.92, 20.586], [1.266, 18.338, 20.586], [4.021, 5.781, 22.942], [4.348, 24.616, 22.942], [4.184, 15.199, 22.942], [1.129, 10.49, 22.942], [1.293, 19.908, 22.942], [5.467, 3.427, 22.942], [-0.153, 22.262, 22.942], [5.63, 12.844, 22.942], [2.575, 8.136, 22.942], [2.739, 17.553, 22.942], [2.493, 3.427, 22.942], [2.82, 22.262, 22.942], [2.657, 12.844, 22.942], [5.548, 8.136, 22.942], [-0.234, 17.553, 22.942], [1.048, 5.781, 22.942], [1.375, 24.616, 22.942], [1.211, 15.199, 22.942], [4.103, 10.49, 22.942], [4.266, 19.908, 22.942]]}, "structure_relaxed_by_DFT": {"cell_angstrom": [[5.946, 0.0, 0.0], [-2.564, 23.544, 0.0], [0.0, 0.0, 28.442]], "elements": ["Ta", "Ta", "Ta", "Ta", "N", "N", "N", "N", "N", "N", "N", "N", "N", "N", "N", "N", "Ta", "Ta", "Ta", "Ta", "Ta", "Ta", "Ta", "Ta", "Ta", "Ta", "Ta", "Ta", "N", "N", "N", "N", "N", "N", "N", "N", "N", "N", "N", "N", "Ta", "Ta", "Ta", "Ta", "Ta", "Ta", "Ta", "Ta", "Ta", "Ta", "Ta", "Ta", "N", "N", "N", "N", "N", "N", "N", "N", "N", "N", "N", "N", "Ta", "Ta", "Ta", "Ta", "Ta", "Ta", "Ta", "Ta", "Ta", "Ta", "Ta", "Ta", "N", "N", "N", "N", "N", "N", "N", "N", "N", "N", "N", "N", "Ta", "Ta", "Ta", "Ta", "Ta", "Ta", "Ta", "Ta", "Ta", "Ta", "Ta", "Ta", "N", "N", "N", "N", "N", "N", "N", "N", "N", "N", "N", "N", "Ta", "Ta", "Ta", "Ta", "Ta", "Ta", "Ta", "Ta", "Al", "Al", "Al", "Al", "Al", "Al", "Al", "Al", "Al", "Al", "Al", "Al", "Al", "Al", "Al", "Sc", "Sc", "Sc", "Sc", "Sc", "Al", "Al", "Al", "Al", "Al", "Al", "Al", "Al", "Al", "Al", "Al", "Al", "Al", "Al", "Al", "Sc", "Sc", "Sc", "Sc", "Sc", "Al", "Al", "Al", "Al", "Al", "Al", "Al", "Al", "Al", "Al", "Al", "Al", "Al", "Al", "Al", "Sc", "Sc", "Sc", "Sc", "Sc", "Al", "Al", "Al", "Al", "Al", "Al", "Al", "Al", "Al", "Al", "Al", "Al", "Al", "Al", "Al", "Sc", "Sc", "Sc", "Sc", "Sc"], "positions_angstrom": [[1.578, 19.159, 13.657], [5.048, 1.39, 13.637], [-0.065, 7.475, 13.622], [0.573, 13.048, 13.912], [-1.171, 21.846, 13.782], [2.056, 4.352, 13.794], [2.981, 10.065, 13.67], [3.778, 16.017, 13.611], [2.257, 20.85, 14.793], [4.478, 3.283, 13.917], [0.662, 9.244, 14.889], [0.263, 15.071, 14.074], [1.221, 23.367, 13.27], [4.565, 5.923, 13.302], [-0.652, 11.527, 13.274], [0.278, 17.611, 13.27], [2.714, 21.873, 13.074], [0.063, 4.352, 13.118], [0.958, 10.165, 12.98], [1.764, 16.067, 13.1], [-1.745, 17.984, 13.078], [1.774, 0.342, 13.207], [2.53, 6.252, 13.078], [3.251, 12.108, 13.1], [-0.283, 20.901, 12.176], [3.09, 3.255, 12.265], [3.956, 9.121, 12.128], [-1.126, 14.968, 12.217], [2.493, 17.734, 11.792], [5.966, 0.088, 11.861], [0.793, 5.993, 11.806], [1.632, 11.814, 11.712], [1.475, 21.574, 11.313], [4.852, 3.908, 11.33], [-0.249, 9.808, 11.272], [0.61, 15.661, 11.332], [-1.17, 19.239, 11.379], [2.257, 1.59, 11.41], [3.076, 7.472, 11.346], [3.895, 13.34, 11.394], [2.7, 19.772, 11.12], [0.174, 2.115, 11.139], [1.005, 8.006, 11.098], [1.836, 13.871, 11.146], [0.437, 17.807, 11.14], [3.864, 0.142, 11.138], [4.684, 6.046, 11.136], [-0.446, 11.916, 11.144], [-1.71, 22.568, 10.262], [1.685, 4.908, 10.238], [2.536, 10.787, 10.197], [3.381, 16.671, 10.225], [1.075, 19.345, 9.768], [4.484, 1.687, 9.768], [-0.616, 7.573, 9.768], [0.229, 13.459, 9.768], [0.06, 23.211, 9.424], [3.47, 5.553, 9.424], [4.315, 11.439, 9.424], [-0.786, 17.325, 9.424], [3.339, 20.9, 9.424], [0.802, 3.241, 9.424], [1.648, 9.128, 9.424], [2.493, 15.014, 9.424], [-1.009, 19.463, 9.216], [2.4, 1.805, 9.216], [3.246, 7.691, 9.216], [4.092, 13.577, 9.216], [1.255, 21.425, 9.216], [4.664, 3.767, 9.216], [-0.436, 9.653, 9.216], [0.409, 15.539, 9.216], [1.958, 18.327, 8.24], [5.368, 0.669, 8.24], [0.267, 6.555, 8.24], [1.113, 12.441, 8.24], [-0.317, 20.955, 7.776], [3.093, 3.297, 7.776], [3.938, 9.183, 7.776], [-1.163, 15.069, 7.776], [3.746, 18.969, 7.514], [1.209, 1.311, 7.514], [2.055, 7.197, 7.514], [2.9, 13.083, 7.514], [1.914, 22.532, 7.514], [5.324, 4.874, 7.514], [0.223, 10.76, 7.514], [1.069, 16.646, 7.514], [3.528, 21.11, 7.27], [0.992, 3.452, 7.27], [1.837, 9.338, 7.27], [2.683, 15.224, 7.27], [-0.174, 23.051, 7.268], [3.236, 5.393, 7.268], [4.081, 11.279, 7.268], [-1.02, 17.165, 7.268], [0.608, 19.886, 6.273], [4.017, 2.227, 6.273], [4.863, 8.114, 6.273], [-0.238, 14.0, 6.273], [-1.806, 22.667, 5.946], [1.604, 5.009, 5.946], [2.45, 10.895, 5.946], [3.295, 16.781, 5.946], [2.367, 20.605, 5.5], [-0.17, 2.947, 5.5], [0.676, 8.833, 5.5], [1.521, 14.719, 5.5], [-0.358, 18.244, 5.503], [3.052, 0.586, 5.503], [3.898, 6.472, 5.503], [-1.203, 12.358, 5.503], [3.473, 18.795, 5.502], [0.936, 1.137, 5.502], [1.782, 7.023, 5.502], [2.627, 12.909, 5.502], [2.123, 22.779, 5.502], [-0.413, 5.121, 5.502], [0.432, 11.007, 5.502], [1.278, 16.893, 5.502], [4.272, 6.044, 15.364], [3.952, 24.403, 15.906], [4.386, 15.19, 15.192], [1.415, 10.752, 15.841], [1.105, 19.964, 16.119], [5.141, 3.447, 15.739], [-0.477, 22.273, 15.647], [5.45, 12.857, 16.284], [2.52, 8.334, 14.821], [2.668, 17.522, 15.704], [1.771, 2.784, 14.807], [2.533, 22.236, 16.061], [2.863, 12.935, 15.791], [5.879, 8.026, 16.198], [-0.114, 17.654, 15.47], [1.345, 5.523, 15.792], [0.991, 24.559, 16.094], [1.139, 15.138, 16.041], [4.6, 10.368, 15.094], [4.136, 19.922, 15.431], [1.104, 7.344, 18.346], [3.893, 2.746, 18.259], [1.22, 16.864, 18.243], [4.054, 12.06, 18.312], [4.137, 21.526, 18.176], [2.479, 5.034, 18.36], [2.7, 23.893, 18.359], [2.676, 14.442, 18.319], [5.509, 9.766, 18.238], [-0.37, 19.179, 18.271], [5.466, 5.062, 18.204], [-0.319, 23.885, 18.353], [-0.294, 14.455, 18.391], [2.58, 9.755, 18.163], [2.707, 19.177, 18.19], [3.985, 7.402, 18.18], [0.925, 2.707, 18.102], [4.218, 16.78, 18.019], [1.144, 12.091, 18.35], [1.126, 21.561, 18.351], [0.959, 4.285, 20.656], [1.286, 23.121, 20.656], [1.122, 13.703, 20.656], [4.014, 8.994, 20.656], [4.177, 18.412, 20.656], [5.459, 6.64, 20.656], [-0.16, 25.475, 20.656], [-0.324, 16.057, 20.656], [2.568, 11.349, 20.656], [2.732, 20.766, 20.656], [2.486, 6.64, 20.656], [2.813, 25.475, 20.656], [2.65, 16.057, 20.656], [5.541, 11.349, 20.656], [-0.242, 20.766, 20.656], [3.932, 4.285, 20.656], [4.259, 23.121, 20.656], [4.096, 13.703, 20.656], [1.04, 8.994, 20.656], [1.204, 18.412, 20.656], [3.959, 5.855, 23.011], [4.286, 24.69, 23.011], [4.123, 15.273, 23.011], [1.068, 10.564, 23.011], [1.231, 19.982, 23.011], [5.405, 3.501, 23.011], [-0.214, 22.336, 23.011], [5.568, 12.918, 23.011], [2.513, 8.209, 23.011], [2.677, 17.627, 23.011], [2.432, 3.501, 23.011], [2.759, 22.336, 23.011], [2.595, 12.918, 23.011], [5.487, 8.209, 23.011], [-0.296, 17.627, 23.011], [0.986, 5.855, 23.011], [1.313, 24.69, 23.011], [1.15, 15.273, 23.011], [4.041, 10.564, 23.011], [4.205, 19.982, 23.011]]}, "notes_on_the_results": {"warnings": ["The ceramic's top, from which the height is taken, is at its highest N, and 0.57 Å above the bare face's. Of the atoms in its outer 1 Å, 5 of 8 N have risen by 0.11 to 0.57 Å, 1 of 4 Ta has risen by 0.29 Å and 2 of 8 N have sunk by 0.25 to 0.40 Å. The rest have kept their heights within 0.1 Å.", "By PET-MAD's energies of known phases, these two would react, by 0.23 eV an atom. This is their contact before any new phase has grown."]}, "run_times": ["search of a film's placings with PET-MAD (200 atoms): 170 s on 16 vCPUs (Intel Xeon).", "r²SCAN+rVV10 relaxation of a slab, 5 runs (80 to 200 atoms): 82 to 2,043 s each on 16 vCPUs (AMD EPYC, Intel Xeon)."]}